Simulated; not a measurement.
{"title": "Diffusion of Ir through Os, by vacancies", "series": ["Guests in Os, on the host's site", "Ir in elemental metals, on the host's site"], "method": "Plane-wave PAW DFT in our DFT code, in a neutral periodic cell of the ideal crystal, of fixed size, at 0 K, with no zero-point energy or spin–orbit coupling. The learned potential PET-OMat-S 1.0 proposed starting structures, and gives none of the values. r²SCAN relaxed them with quicker settings: a 3×3×2 k-mesh, a smearing of 0.2 eV, coarser grids, larger cores for a host's late metals, and plane waves that fade out around 390 eV. r²SCAN's energies are single points at those structures, on a 6×6×5 mesh (interpolated from a coarser one) with that cutoff at 570 eV and a search for lower electronic and magnetic states, and are extrapolated from a smearing of 0.1 eV to none. PBEsol, RPBE and optB86b-vdW gave single points on the coarse mesh, with spin only where r²SCAN has moments and with those structures stretched to each one's own lattice, and take r²SCAN's correction for the mesh.", "search": "The potential found 8 forms and tried 29 paths between them. r²SCAN then made 9 relaxations, screened the saddles that could matter by single points, and made 14 climbing-image elastic bands, from bent starts. No saddle's vibrations were calculated. The search allows one vacancy, within 4.9 Å of the guest, and at most one host atom on a wrong site, so it leaves out clusters of vacancies. This is diffusion through the perfect lattice, while in a real film grain boundaries are often much faster.", "definitions": "The migration barrier is the highest saddle of the lowest path found on which the guest can travel without end, over the defect's lowest form. The pair has to travel as a whole, so the vacancy must also get round the guest, or leave it and come back. A binding energy is positive where the two attract. The activation energies are the highest saddle over the lone guest on its site, with and without the cost of making the vacancy, and hold at low temperature while few guests are paired. But where a vacancy costs less than the binding energy, most guests on these sites are paired in equilibrium, so the one with equilibrium vacancies counts from the pair, and equals the migration barrier. Clusters aren't allowed for. A guest that prefers another sort of site has to pay that difference too. A removed host atom joins the host. A relaxation volume is by how much the defect would swell the crystal at a fixed shape (which the bulk modulus also assumes), and directions are on the conventional cell's three axes.", "known_errors": "Against measurements, the main method's activation energies were 7% off on average (0.23 eV, and at worst 32% too low, for Pt in Pt) for self-diffusion in 9 metals, and 6% off on average (0.22 eV, and at worst 17% too high, for Al in Zr) for 14 solutes in Ni, W, Ti and Zr. Differences between guests in one host were off by 0.28 eV, which is 74% of their mean size, and 10 of the 11 over 0.3 eV had the right sign. That misses our mark for the differences. The barrier wasn't checked apart from the other terms. In tests, a final mesh 1.6 times as dense moved 9 barriers by 0.01 eV on average (0.4% of their size, and 0.03 eV at most), and 21 vacancies' formation energies by 0.03 eV on average (1.4% of their size, and 0.13 eV at most). Cells of twice the size moved 14 barriers by 0.09 eV on average (3.0% of their size, and 0.39 eV at most), and 12 vacancies' formation energies by 0.07 eV on average (2.3% of their size, and 0.29 eV at most). VASP in our DFT code's place moved 7 barriers by 0.01 eV on average (0.3% of their size, and 0.02 eV at most), and 4 vacancies' formation energies by 0.01 eV on average (0.3% of their size, and 0.02 eV at most). The search can miss a lower path or form. Of 53 routes that a test searched again, twice as hard and with other potentials, 4 ended with a saddle or a resting form over 0.1 eV lower, and 2 with one that much higher, by up to 23% of the barrier. Binding energies are less sure in proportion. The denser mesh moved 7 of them by 0.03 eV on average (9% of their size, and 0.06 eV at most), and the larger cells moved 10 by 0.04 eV (10%, and 0.14 eV at most).", "host": {"name": "Os", "structure": "hexagonal close-packed", "space_group": "P6_3/mmc (194)", "r²SCAN lattice constants, Å": [2.738, 2.738, 4.318], "r²SCAN bulk modulus, GPa": 427, "supercell": "96 sites, at least 10.95 Å from their images"}, "values": {"migration barrier, eV": {"r²SCAN": 3.25, "PBEsol": 3.29, "RPBE": 3.02, "optB86b-vdW": 3.11}, "vacancy's formation energy, eV": {"r²SCAN": 3.27, "PBEsol": 3.48, "RPBE": 3.08, "optB86b-vdW": 3.31}, "activation energy with equilibrium vacancies, eV": {"r²SCAN": 6.33, "PBEsol": 6.58, "RPBE": 5.91, "optB86b-vdW": 6.24}, "binding energy of the lowest pair, eV": {"r²SCAN": 0.19, "PBEsol": 0.18, "RPBE": 0.18, "optB86b-vdW": 0.18}, "activation energy at a fixed concentration of vacancies, eV": {"r²SCAN": 3.06, "PBEsol": 3.11, "RPBE": 2.84, "optB86b-vdW": 2.93}, "r²SCAN binding energy of a pair 4.71 Å apart, partly with the quicker settings, eV": 0.01, "the path's highest hop that moves the guest": {"in which": "the guest moves 2.72 Å", "its top over the lowest pair, eV": {"r²SCAN": 3.02, "PBEsol": 3.08, "RPBE": 2.8, "optB86b-vdW": 2.89}}, "directions": "That barrier is for travel within the (0 0 1) plane or any equivalent. A vacancy that goes further than 4.9 Å from the guest wasn't tried, and might open more directions at that barrier.", "migration barrier in all three dimensions (an upper bound), eV": {"r²SCAN": 3.41, "PBEsol": 3.47, "RPBE": 3.2, "optB86b-vdW": 3.27}, "agreement": "r²SCAN, PBEsol, RPBE and optB86b-vdW put the migration barrier from 3.02 to 3.29 eV, a spread of 8% of r²SCAN's value."}, "rates": {"about": "Each is log₁₀ of a rate in s⁻¹, as ν exp(−E/kT) with that functional's energy. ν is 3.4 THz, the frequency in a sine-shaped well of the limiting hop's r²SCAN height, length and mass. That leaves out the entropy and the number of equivalent hops, which can add two or more decades, and an error of 0.1 eV is 0.75 decades at 400 °C.", "one pair's passages over the highest saddle": {"100 °C": {"r²SCAN": -31.3, "PBEsol": -31.9, "RPBE": -28.2, "optB86b-vdW": -29.5}, "400 °C": {"r²SCAN": -11.8, "PBEsol": -12.1, "RPBE": -10.1, "optB86b-vdW": -10.7}, "800 °C": {"r²SCAN": -2.7, "PBEsol": -2.9, "RPBE": -1.6, "optB86b-vdW": -2.1}}, "one guest atom's, with equilibrium vacancies": {"100 °C": {"r²SCAN": -73.0, "PBEsol": -76.4, "RPBE": -67.3, "optB86b-vdW": -71.7}, "400 °C": {"r²SCAN": -34.9, "PBEsol": -36.8, "RPBE": -31.8, "optB86b-vdW": -34.2}, "800 °C": {"r²SCAN": -17.2, "PBEsol": -18.4, "RPBE": -15.2, "optB86b-vdW": -16.8}}}, "the lowest form, in r²SCAN": {"form": "The guest is on a site of Os, 0.01 Å from its centre. Empty site: Os (2.7 Å from the guest).", "guest's nearest atoms' distances, Å": {"Os": [2.67, 2.67, 2.69, 2.69, 2.69, 2.69, 2.73, 2.73, 2.74, 2.75, 2.77]}, "guest's Bader charge, e": -0.34, "guest's Bader volume, Å³": 15.7, "guest's moment, μB": 0.0, "relaxation volume, Å³": -4.0, "atoms around the guest (x y z from it, Å)": "Os 0.00 1.58 2.15; Os 0.00 1.58 -2.15; Os 1.39 -0.77 -2.17; Os 1.39 -0.77 2.17; Os -1.39 -0.79 2.16; Os -1.39 -0.79 -2.16; Os 1.36 -2.36 0.00; Os 1.36 2.37 0.00; Os -1.39 -2.37 0.00; Os -1.38 2.37 0.00; Os -2.77 0.00 0.00"}, "the highest saddle, in r²SCAN": {"on a hop in which": "an atom of Os moves 2.72 Å", "that atom's nearest atoms' distances, Å": {"Os": [2.42, 2.46, 2.46, 2.58, 2.83, 2.83, 2.84, 2.84]}, "guest's nearest atoms' distances, Å": {"Os": [2.68, 2.68, 2.68, 2.68, 2.7, 2.7, 2.71, 2.74, 2.74, 2.75, 2.76]}, "guest's Bader charge, e": -0.34, "guest's Bader volume, Å³": 15.5, "guest's moment, μB": 0.0, "relaxation volume, Å³": -0.6, "atoms around the guest (x y z from it, Å)": "Os -0.03 1.59 2.16; Os -0.03 1.59 -2.16; Os 1.37 -0.78 2.17; Os 1.37 -0.78 -2.17; Os -1.39 -0.78 -2.17; Os -1.39 -0.78 2.17; Os -2.71 0.01 0.00; Os 1.33 -2.39 0.00; Os 1.31 2.40 0.00; Os -1.40 -2.36 0.00; Os -1.41 2.37 0.00"}, "path": {"about": "Energies here are r²SCAN's with the quicker settings, over form A, which is the lowest with the final ones. These hops can be repeated without end, and each round advances the guest by 2.37 Å along [1 -1 0] on average.", "forms": {"A": {"energy, eV": 0.0, "form": "The guest is on a site of Os, 0.01 Å from its centre. Empty site: Os (2.7 Å from the guest)."}, "B": {"energy, eV": 0.17, "form": "The guest is on a site of Os, 0.0 Å from its centre. Empty site: Os (4.7 Å from the guest)."}}, "hops": [{"from": "A", "to": "B", "in which": "an atom of Os moves 2.72 Å", "top, eV": 3.28}, {"from": "B", "to": "A", "in which": "an atom of Os moves 2.72 Å", "top, eV": 3.28}, {"from": "A", "to": "A", "in which": "an atom of Os moves 2.73 Å", "top, eV": 3.2}, {"from": "A", "to": "A", "in which": "the guest moves 2.72 Å", "top, eV": 3.03}]}, "run_times": ["r²SCAN relaxation of the perfect supercell, in our DFT code (96 atoms): 90 s on 16 vCPUs (AMD EPYC).", "r²SCAN single points at the full cutoff, on the fine mesh with a search for lower electronic states, and on the coarse mesh, in our DFT code, 2 runs (95 to 96 atoms): 1,422 to 1,762 s each on 16 vCPUs (AMD EPYC).", "single points in PBEsol, RPBE, optB86b-vdW, in our DFT code, 2 runs (95 to 96 atoms): 238 to 382 s each on 8 vCPUs (AMD EPYC).", "relaxations of a reference crystal or molecule in each functional, in our DFT code, 4 runs (1 to 2 atoms): 8 to 20 s each on 8 vCPUs (AMD EPYC).", "a search for forms and paths with the learned potential PET-OMat-S 1.0, which only proposes structures (95 atoms): 121 s on 8 vCPUs (Intel Xeon).", "a stretch of the search for the lowest path, which is many r²SCAN relaxations and elastic bands, in our DFT code (95 atoms): 283 s on one H100.", "r²SCAN single points at the full cutoff, on the fine mesh with a search for lower electronic states, and on the coarse mesh, in our DFT code, 11 runs (95 to 96 atoms): 40 to 63 s each on one H100.", "single points in PBEsol, RPBE, optB86b-vdW, in our DFT code, 2 runs (95 to 96 atoms): 17 to 122 s each on one H100.", "a search for single sites' forms with the learned potential PET-OMat-S 1.0, which only proposes structures, 2 runs (95 to 96 atoms): 43 to 122 s each on 4 vCPUs (AMD EPYC).", "r²SCAN relaxations of one site, in our DFT code, 2 runs (95 to 96 atoms): 135 to 324 s each on 8 vCPUs (AMD EPYC, AMD EPYC 9755)."]}